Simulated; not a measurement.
{"formula": "RbPtUSe3", "space_group": "Cmcm", "property": "electric field gradients and quadrupole couplings", "method": {"name": "r²SCAN+rVV10", "program": "dft", "known_error": "In our tests on 74 crystals, none a known magnet or with a U, 83 quadrupole couplings lay typically 10% from the measured ones, but small ones can be far off, and in four salts with nearly degenerate d orbitals Fe's Mössbauer splittings were mostly 1.6 to 3 times too large."}, "notes": ["The gradients are for atoms at rest. Vzz is the tensor's principal value of largest size. A coupling is the size of eQVzz/h, for the isotope's tabulated quadrupole moment Q (Stone, IAEA, INDC(NDS)-0833, 2021). A site's number counts its element's sites in the structure's order.", "Spin–orbit coupling is left out, which can move the gradients at and beside Pt and U. In our tests it moved some heavy elements' by next to nothing, and Bi's in Bi₂Se₃ by over half.", "The gradients are those of the magnetic state, whose order, uneven filling of the orbitals or slight distortion can give a site a gradient or an asymmetry that the structure's symmetry forbids. Where it makes a site's atoms differ, the largest is given. An NQR line leaves out the hyperfine field of that order, which would split it.", "The remaining notes are on the crystal's structure and ground state.", "A partly filled 5f shell has several states in r²SCAN, and a calculation can end in one that is up to 0.1 eV per atom above the lowest, with another gap and another ranking of the magnetic orders.", "The ground state's moments on uranium are the spins alone, without the orbital moments that spin–orbit coupling brings. The real moments on uranium, and their order, may be quite different, or they may vanish.", "r²SCAN puts the filled 5f levels of uranium too high and the empty ones too low, which can close a gap.", "r²SCAN+rVV10 can give a metal moments that are too large, or that the real one lacks, and can choose the wrong order."], "caution": "Some of these results are doubtful; see the notes after them.", "values": {"sites": {"Rb": {"Vzz_1e21_V_per_m2": 2.47, "asymmetry": 0.27, "Vzz_axis": "along a", "isotope": "87Rb", "quadrupole_coupling_size_MHz": 7.97, "highest_NQR_line_MHz": 4.04}, "Pt": {"Vzz_1e21_V_per_m2": null}, "U": {"Vzz_1e21_V_per_m2": null}, "Se1": {"Vzz_1e21_V_per_m2": 22.8, "asymmetry": 0.88}, "Se2": {"Vzz_1e21_V_per_m2": 18.4, "asymmetry": 0.09}}}, "structure": {"cell": {"a": 3.98, "b": 15.32, "c": 10.499}, "sites": [["Rb", "4c", 0, 0.2519, 0.25], ["Pt", "4c", 0, 0.5318, 0.25], ["U", "4a", 0, 0, 0], ["Se", "4c", 0, 0.9336, 0.25], ["Se", "8f", 0, 0.3718, 0.5526]], "relaxed_in": "r²SCAN+rVV10", "starting_structure": "a calculated one from the Alexandria database"}, "ground_state": {"method": "r²SCAN+rVV10", "program": "dft", "energy_above_hull_meV_per_atom": 34, "magnetic_order": "antiferromagnetic", "kind_of_order_is_decided_in_this_method": false}, "notes_on_the_results": {"notes": ["In 10²¹ V/m², Vzz comes out as −14.1 (asymmetry 0.32) at Pt. That isn't given as a value, since it's what is left of large parts that cancel, on which our codes have disagreed.", "In 10²¹ V/m², Vzz comes out as +2.7 (asymmetry 0.88) at U. That isn't given as a value, since the f shell may be partly filled, and this calculation can't be relied on for which of its orbitals are filled.", "At Se1 and Se2, a coarser mesh of k-points may change the gradient by up to a quarter, or by 0.04 × 10²¹ V/m² where it is small.", "Where the asymmetry is near 1, Vzz's sign and axis say little.", "The remaining notes are on the crystal's structure and ground state.", "The magnetic order is undecided, since the lowest states are too close to rank with confidence."]}, "run_times": {"this_property": ["r²SCAN+rVV10 single point with electric field gradients, 2 runs (24 atoms, spin-polarised): 5.3 min (168 k-points) and 9.3 min (288 k-points) on 16 vCPUs (Intel Xeon)."]}}